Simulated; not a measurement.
{"formula": "La3YFe4O12", "space_group": "Pm", "property": "effective masses", "method": {"name": "r²SCAN+U without spin–orbit coupling or phonons, as the bare bands' conductivity masses, averaged over each edge's carriers at 300 K", "program": "The DFT code and BoltzTraP2 26.3.1"}, "notes": ["A carrier's mass is the harmonic mean over directions.", "The distance to the next band is the least at one k-point, among the states within 0.1 eV of the edge.", "The moments are held in their order, which a real crystal may have lost at 300 K. Another order, even of nearly the same energy, can halve or double a heavy mass.", "These masses can depend strongly on the U, and with the same U two codes differed by a quarter in one of our tests. Real carriers in such a crystal may hop as small polarons, which are left out.", "Coordinates of k are in the reciprocal axes of the conventional cell.", "The remaining notes are on the crystal's structure and ground state.", "In our tests on oxides, the gap in r²SCAN with a U missed measured ones by 0.5 eV on average, and was about as often too wide as too narrow.", "r²SCAN+U can choose the wrong magnetic order, or give one to a crystal that really has none."], "caution": "Some of these results are doubtful; see the notes after them.", "values": {"electron_mass_mₑ": 12, "electron_masses_by_direction_mₑ": {"along c": 6.2, "along b": 17, "along a": 34}, "electron_density_of_states_mass_mₑ": 10, "effective_density_of_conduction_states_at_300_K_per_cm3": 8.5e+20, "conduction_bottom_at": "zone-boundary point k = (0.5, 0.5, 0)", "distance_to_the_next_conduction_band_of_its_spin_eV": 0.01, "hole_mass_mₑ": 1.5, "hole_masses_by_direction_mₑ": {"at 22° from [101]": 1.0, "at 22° from a": 1.6, "along b": 2.3}, "hole_density_of_states_mass_mₑ": 1.8, "effective_density_of_valence_states_at_300_K_per_cm3": 6e+19, "valence_top_at": "zone-boundary point k = (0.5, 0.5, 0)", "distance_to_the_next_valence_band_of_its_spin_eV": 0.02}, "structure": {"cell": {"a": 5.491, "b": 7.82, "c": 5.6, "beta": 90.28}, "sites": [["La", "1a", 0, 0, 0], ["La", "1a", 0.482, 0, 0.4927], ["La", "1b", 0.5008, 0.5, 0.5758], ["Y", "1b", 0.9776, 0.5, 0.0934], ["Fe", "2c", 0.4905, 0.2543, 0.0345], ["Fe", "2c", 0.9941, 0.2531, 0.539], ["O", "1a", 0.5683, 0, 0.0482], ["O", "1a", 0.9138, 0, 0.5571], ["O", "1b", 0.0713, 0.5, 0.497], ["O", "1b", 0.3842, 0.5, 0.0163], ["O", "2c", 0.2043, 0.2092, 0.2464], ["O", "2c", 0.2879, 0.21, 0.741], ["O", "2c", 0.7092, 0.2965, 0.3187], ["O", "2c", 0.7917, 0.305, 0.8344]], "relaxed_in": "r²SCAN+U (U = 2.5 eV on Fe)", "starting_structure": "a guess, made by putting other elements into another crystal's structure, and relaxing or resizing it with learned potentials"}, "ground_state": {"method": "r²SCAN+U", "program": "dft", "energy_above_hull_meV_per_atom": 12, "magnetic_order": "antiferromagnetic"}, "notes_on_the_results": {"on_the_method": {"known_error": "We have no test on magnets or on bands as narrow as its electrons', whose masses depend strongly on the functional and the U, and whose real carriers often hop as small polarons."}}, "run_times": {"this_property": ["r²SCAN+U single point with band energies, 5 runs (20 atoms, 150 k-points, spin-polarised): from 66 s (bands at 110 k-points) to 2.2 min (bands at 320 k-points) on 16 vCPUs (AMD EPYC), summing to 8.6 min.", "BoltzTraP2, band interpolation and Boltzmann transport (20 atoms, 20 bands, 628 irreducible k-points): 11 s on 4 vCPUs (Intel Xeon).", "Together these used 2.3 vCPU-hours."]}}